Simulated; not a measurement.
{"formula": "BaLa2Cr2TiO9", "space_group": "Cmmm", "property": "magnetic ground state among collinear orders", "method": {"name": "r²SCAN+U (U = 1 eV on Cr and 1.4 eV on Ti)", "program": "dft", "known_error": "On oxides and halides with a U in our tests, it told rightly whether a magnet has a net moment or is an antiferromagnet in 158 of 184, missed measured ordered moments by 0.3 μB on average, and gave an order to 10 of 11 that really have none. Its competing phases and elements may have used one too. Put on one zero, their energies agreed within 0.13 meV per atom in nine of ten, but about one magnetic run in fifty ended in another state."}, "notes": ["The moments are spins alone, and a site's is that within a sphere whose radius is about 0.4 of its atom's shortest bond.", "In our tests on oxides, the gap in r²SCAN with a U missed measured ones by 0.5 eV on average, and was about as often too wide as too narrow."], "caution": "Some of these results are doubtful; see the notes after them.", "structure": {"cell": {"a": 5.571, "b": 16.546, "c": 3.916}, "sites": [["Ba", "2a", 0, 0, 0], ["La", "4i", 0, 0.329, 0], ["Cr", "4j", 0, 0.1672, 0.5], ["Ti", "2c", 0.5, 0, 0.5], ["O", "2b", 0.5, 0, 0], ["O", "4f", 0.25, 0.25, 0.5], ["O", "4i", 0, 0.1738, 0], ["O", "8q", 0.2375, 0.4135, 0.5]], "relaxed_in": "r²SCAN+U (U = 1 eV on Cr and 1.4 eV on Ti)", "starting_structure": "a calculated one from the Materials Project"}, "values": {"magnetic_order": "antiferromagnetic", "kind_of_order_is_decided_in_this_method": true, "net_moment_μB_per_formula_unit": 0.0, "site_moments_μB": {"Cr": [2.34, -2.34]}, "list_of_orders": [{"order": "the ground state's order (spins opposed in all of the Cr–Cr pairs at 3.93 Å, all at 5.51 Å and none at 5.55 Å)", "energy_meV_per_magnetic_atom": -72}, {"order": "spins opposed in all of the Cr–Cr pairs at 3.93 Å, none at 5.51 Å and none at 5.55 Å", "energy_meV_per_magnetic_atom": -70}, {"order": "spins opposed in 3/4 of the Cr–Cr pairs at 3.93 Å, all at 5.51 Å and half at 5.55 Å", "energy_meV_per_magnetic_atom": -60}, {"order": "spins opposed in 3/4 of the Cr–Cr pairs at 3.93 Å, none at 5.51 Å and half at 5.55 Å", "energy_meV_per_magnetic_atom": -58}, {"order": "parallel spins", "energy_meV_per_magnetic_atom": 0}]}, "ground_state": {"method": "r²SCAN+U", "program": "dft", "energy_above_hull_meV_per_atom": 19}, "notes_on_the_results": {"notes": ["By their coarse meshes of k-points, the list's energies can be several meV off.", "Spins are opposed in all of the Cr–Cr pairs at 3.91 Å and in 1/5 at 5.53 Å. The pairs that O bridges at over 140° are Cr–O–Cr at 3.91 Å (174 to 180°), all opposed.", "This is the lowest state found from 13 collinear starts. The list's distances and energies, per Cr, are from rougher runs with fewer k-points, on the structure relaxed from parallel spins. With the two compared states relaxed and with the full k-points, this state lies 76 meV per Cr below parallel spins. The list leaves out further states, from −42 up."]}}